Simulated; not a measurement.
{"formula": "Ti4Pd2In5", "space_group": "P2/m", "property": "plasma frequency and Fermi velocity", "method": {"name": "r²SCAN", "program": "The DFT code and BoltzTraP2 26.3.1", "known_error": "In our tests on 28 metals, its plasma frequencies missed the measured ones by 13% in the median and were mostly too high, most of all in the magnets Fe and FeSn, at 1.7 and 2.6 times the measured."}, "notes": ["BoltzTraP2 interpolated the bands from 720 irreducible k-points. The sums over the Fermi surface are at 300 K, without spin–orbit coupling. The plasma frequency is Drude's, unscreened. All electrons are taken to have one mean free path λ, which isn't calculated. Correlations that make electrons heavier are left out.", "These are the figures of the magnetic order that is given, and can change much with that order.", "The remaining notes are on the crystal's structure and ground state.", "r²SCAN can give a metal moments that are too large, or that the real one lacks, and can choose the wrong order."], "values": {"plasma_frequency_eV": 1.93, "rms_fermi_velocity_1e5_m_per_s": 2.99, "resistivity_times_mean_free_path_1e-16_ohm_m2": 42.1, "lowest_plasma_frequency_eV": 1.29, "highest_plasma_frequency_eV": 2.69, "resistivity_times_mean_free_path_along_best_axis_1e-16_ohm_m2": 23.3, "resistivity_times_mean_free_path_along_worst_axis_1e-16_ohm_m2": 82.3}, "structure": {"cell": {"a": 7.429, "b": 3.054, "c": 9.258, "beta": 94.67}, "sites": [["Ti", "2m", 0.2781, 0, 0.5675], ["Ti", "2m", 0.3055, 0, 0.1383], ["Pd", "2n", 0.4218, 0.5, 0.3631], ["In", "1b", 0, 0.5, 0], ["In", "2n", 0.0388, 0.5, 0.3305], ["In", "2n", 0.3459, 0.5, 0.8594]], "relaxed_in": "r²SCAN", "starting_structure": "a calculated one from the Alexandria database"}, "ground_state": {"method": "r²SCAN", "program": "dft", "energy_above_hull_meV_per_atom": 29, "magnetic_order": "antiferromagnetic"}, "notes_on_the_results": {"notes": ["The plasma frequency is 2.69 eV along b, 1.51 at 23° from [101] and 1.29 at 11° from [10−1], with a root mean square of 1.93. On their own k-mesh, these sums have 0.30 states per eV and atom at the Fermi level.", "The resistivity times λ is 23.3 × 10⁻¹⁶ Ω m² along b, 61.8 at 16° from the normal to the bc plane and 82.3 at 16° from c, with a harmonic mean of 42.1."]}, "run_times": {"this_property": ["r²SCAN single point with band energies, 5 runs (11 atoms, 400 k-points, spin-polarised): from 46 s (bands at 105 k-points) to 80 s (bands at 320 k-points) on 16 vCPUs (AMD EPYC), summing to 5.8 min.", "BoltzTraP2, band interpolation and Boltzmann transport, 3 runs (11 atoms, 14 bands): from 4 s (105 irreducible k-points) to 6 s (720 irreducible k-points) on 4 vCPUs (AMD EPYC), summing to 14 s.", "Together these used 94 vCPU-minutes."]}}